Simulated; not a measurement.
{"formula": "Mg3HgSe4", "space_group": "Pmn2_1", "property": "point defect", "of": {"defect": "Hg on Se's site", "site_is_one_of": [["Se", "2a", 0, 0.1767, 0.372], ["Se", "2a", 0, 0.8342, 0.8905], ["Se", "4b", 0.2425, 0.3378, 0.8718]]}, "method": {"name": "r²SCAN+rVV10 supercell at one k-point, searched from several starting structures in PBEsol, corrected for its size, and set against HSE06's band edges", "program": "VASP 6.6.1, with our DFT code for the band edges and the permittivity, and pydefect 0.10.1 for the correction", "known_error": "This sort of defect wasn't checked systematically, but donors' levels deeper than 0.1 eV were 0.4 eV from measured ones on average, and anion vacancies' 0.6 eV; formation energies were 0.5 eV off for Schottky and Frenkel pairs, nearly all in halides, and a like calculation of neutral oxygen vacancies was 0.8 eV off."}, "notes": ["Charges from +2 to −4 were calculated, in a supercell of 48 atoms whose images lie 10.1 Å apart. There, at one mean-value k-point, away from Γ, VASP relaxed 21 defect structures with PBEsol, and then, with r²SCAN+rVV10, the best at each charge that the defect held. A relaxation stops, often at its first step in the second functional, once it is predicted to gain under 4 meV more in the first or 8 meV in the second, and that gain is counted. One that runs out of steps may have up to 50 meV left. The size correction (after Kumagai and Oba) uses a static permittivity of 8.5 to 9.2 by axis.", "Only the nearest neighbours are listed, so longer bonds may be left out.", "The remaining notes are on the crystal's structure and ground state.", "The gap in r²SCAN+rVV10 is typically 20 to 30% too narrow, by our tests."], "caution": "Some of these results are doubtful; see the notes after them.", "values": {"stable_charges": null, "transition_levels": null, "formation_energy_with_fermi_level_at_valence_band_top_eV": null, "formation_energy_with_fermi_level_in_mid_gap_eV": null}, "structure": {"cell": {"a": 8.466, "b": 7.33, "c": 6.896}, "sites": [["Mg", "2a", 0, 0.1674, 0], ["Mg", "4b", 0.2496, 0.3337, 0.4996], ["Hg", "2a", 0, 0.833, 0.5028], ["Se", "2a", 0, 0.1767, 0.372], ["Se", "2a", 0, 0.8342, 0.8905], ["Se", "4b", 0.2425, 0.3378, 0.8718]], "relaxed_in": "r²SCAN+rVV10", "starting_structure": "a calculated one from the Alexandria database"}, "ground_state": {"method": "r²SCAN+rVV10", "program": "our DFT code", "energy_above_hull_meV_per_atom": 30, "magnetic_order": "none"}, "notes_on_the_results": {"notes": ["The band edges are HSE06's, by our DFT code, 2.6 eV apart. Aligned by the mean electrostatic potential, HSE06's valence-band top lies 0.31 eV below r²SCAN+rVV10's, and its conduction-band bottom 0.17 eV above r²SCAN+rVV10's, whose gap is 2.09 eV with the supercell's settings. These values leave out spin–orbit coupling, which narrows the ground state's gap by 0.10 eV. Unless it is said below, a deep level stays put while those edges move, so its depth changes by that edge's shift.", "The defect's levels aren't settled, since at a charge of −2, −3 and −4 the whole cell rearranged. Started from the same rearrangement, the perfect supercell gains nothing that matters in PBEsol, so the rearrangement is the defect's own, and reaches too far for this cell.", "The study goes on without counting those runs of the defect, so none of the numbers below is settled. That leaves no calculated state at a charge of −3 and −4, though one there may be stable. It may lie far lower, so any formation energy below may be far too high, and any charge beyond those that were calculated is a guess. As the Fermi level rises through the gap, the defect's charge goes from +2 to +1, then 0. (+2/+1) lies 1.57 eV above the valence-band top and 1.00 eV below the conduction-band bottom: its electron traps itself on a pair of Hg that were 3.17 Å apart. That comes from the closed shell's own orbital, counted from the band edge, which avoids the self-interaction that spreads such a carrier. This level moves with that edge, so HSE06's shift is no part of its depth. In our tests an electron that spreads this far over its neighbours came out up to 1 eV deeper than in HSE06, where that charge often wasn't stable. (+1/0) lies 1.68 eV above the valence-band top and 0.89 eV below the conduction-band bottom.", "At a charge of 0, it has 5 Mg at 2.89 to 3.42 Å, 4 Se at 3.21 to 3.44 Å and 1 Hg at 3.31 Å, where Se had 3 Mg at 2.56 Å and 1 Hg at 2.68 Å, and lies 1.7 Å off the site, and one Mg atom has moved 1.4 Å away from the defect's site. At a charge of +2, it has 3 Mg at 3.11 to 3.44 Å, 1 Hg at 3.17 Å and 1 Se at 3.52 Å, where Se had 3 Mg at 2.56 Å and 1 Hg at 2.68 Å, and lies 0.6 Å off the site, and one Mg atom has moved 1.4 Å away from the defect's site. At a charge of +1 the defect has the trapped electron. It is shared by two Hg, which close from 3.17 to 3.00 Å and hold 35% and 17% of its orbital.", "Formation energy, not settled: 1.98 eV with the Fermi level in mid-gap (−0.59 eV at the valence-band top and 2.66 eV at the conduction-band bottom), under the conditions of growth that favour the defect most, with chemical potentials, counted from the elements at 0 K, of 0.00 eV for Hg and −0.51 eV for Se, in equilibrium with elemental Hg and solid HgSe from the Materials Project. Under the conditions that favour it least, it costs 0.88 eV more. Where the energy is below zero, the defect would form until it had moved the Fermi level. These energies put the crystal 30 meV per atom above its competing phases of other formulas, which is within the functional's error, so it is taken as level with them, which narrows the chemical potentials' range or fixes them.", "At a charge of +1 the defect can capture a hole from the valence-band top, which frees 1.57 eV. Its luminescence isn't settled, since its levels aren't, so these numbers are only for information. The atoms then move, by 19.3 amu^½ Å in mass-weighted distance, and give 0.81 eV to phonons, so the emission peaks at 0.77 eV. Of that relaxation, 0.08 eV is the correction for the cell's size, mostly for the ions' polarisation beyond it. The motion and its forces are only those within the cell. By the forces that set off that motion, the phonons' mean energy is 14 meV, and so the Huang–Rhys factor is 57. That makes the band 0.25 eV wide at half its height in the cold, and 0.49 eV at 300 K. The two states' parabolas cross 0.18 eV up, which is the classical barrier to capture without light. Any error in HSE06's gap passes into these energies.", "At a charge of −2, −3 and −4 at least one starting structure didn't settle, or rearranged the whole cell, and is left out. It didn't settle on every site, so a lower one may have been missed.", "These further numbers aren't settled. States at a charge of −2, −3 and −4 aren't counted, since the whole cell rearranged. If they are counted, then by r²SCAN+rVV10's own states, at +2, +1, 0, −1, −2, −3 and −4, without the trapped one, the uncounted state at a charge of −2 misses being stable by 0.02 eV, the uncounted state at a charge of −3 misses being stable by 1.04 eV and the uncounted state at a charge of −4 misses being stable by 2.60 eV."]}, "run_times": {"this_property": ["Our DFT code, r²SCAN single point, 2 runs (16 atoms): 12 s (24 k-points) and 42 s (96 k-points) on 4 vCPUs (AMD EPYC).", "Our DFT code, r²SCAN single point with band energies (16 atoms, 24 k-points, bands at 54 k-points): 20 s on 16 vCPUs (AMD EPYC).", "Our DFT code, r²SCAN single point with band energies, 2 runs (16 atoms): 24 s (24 k-points, bands at 9 k-points) and 34 s (54 k-points, bands at 4 k-points) on 4 vCPUs (AMD EPYC).", "Our DFT code, HSE06 single point with band energies (16 atoms, 36 k-points, bands at 1 k-point): 3.1 min on 16 vCPUs (AMD EPYC).", "Our DFT code, r²SCAN DFPT Γ-point phonons, permittivity and Born charges with their ground state (16 atoms, 36 k-points, further k-points of its own for the field's response): 2.1 min on 16 vCPUs (AMD EPYC).", "pydefect, finite-size charge corrections, 29 runs: 2 to 4 s each on 4 vCPUs (AMD EPYC), summing to 76 s.", "Its runs, timed or not, include those on the perfect crystal, and any on an element, but not those behind its hull of competing phases."]}}